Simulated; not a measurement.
{"material": "amorphous InGaZnO₄", "defect": "interstitial Li", "method": "These results are calculated by density functional theory, in the hybrid HSE06 unless a key names another functional. The film is modelled by 6 periodic cells, with no surface, which were chosen from 8 for a low energy and a wide gap. First the learned potential PET-MAD-S 1.6 quenched them from the melt at about 60 K/ps, with springs to keep hot anions from pairing. r²SCAN then aged each by keeping whichever of over 100 local disturbances lowered it, and r²SCAN+rVV10 relaxed it to zero stress. Plain r²SCAN then relaxed its atoms once more. Each site is a random hollow of a cell. The film only relaxes about the defect, and isn't melted or annealed with it, so an impurity that was there during growth may be bonded otherwise. The search can move the defect by a bond or more, and to another place at each charge. Our plane-wave PAW DFT code relaxed each charge at fixed volume and spin, first in r²SCAN (500 eV) from distorted starts and from the neighbouring charges' structures, and then in HSE06 (450 eV) from the best of those, at the k-point (¼, ¼, ¼), with Γ too for the band edges. Spin–orbit coupling and zero-point motion are left out. Charged cells have Kumagai and Oba's correction, and vertical levels that of Gake et al., both in our own code, with the film's dielectric constants from perturbation theory in r²SCAN, at Γ in one to three of its cells.", "known_error": "In our tests, mostly on vacancies, H and main-group guests in oxides and nitrides, a site's thermodynamic level in HSE06 moved by 0.05 eV in VASP at the same structures (root mean square), by 0.2 in a cell four times as large, and by 0.2 with 60% more starts, which moved a mean of six sites by 0.1. Most hardly moved, and a few by 1 eV or more. Those starts moved HSE06's vertical levels by 0.4 eV, and formation energies in both HSE06 and r²SCAN by 0.2, apart from two sites in Si₃N₄. Where we compared them, HSE06's gaps of such cells lay from about 1.5 eV under measured ones (SiO₂ and AlN) to about 1 over (Nb₂O₅), so whether a level near an edge is in a real film's gap isn't settled.", "check_against_measurements": "In HSE06, eleven vertical levels in amorphous oxides were 0.9 eV from measured absorption, photoemission and detrapping energies (root mean square), which misses our bar of 0.6, though an absorption also has the attraction that these leave out. The error in a change was 1.2 eV, against 2.1 for predicting none. HSE06's thermodynamic levels in two silicate glasses failed against redox potentials in melts: under 80% of pairs were in order, and changes were worse than predicting none. A melt compensates each charge and these cells don't, and the errors follow the defect's charge, by about 1 eV for each unit.", "definitions": "A level is the Fermi level at which two relaxed charges are equal in energy, whatever barrier lies between them. A vertical level keeps the atoms of its first charge, and has no attraction between electron and hole. Each method's edges are its own highest filled and lowest empty levels of the same cell with nothing added. They can be tail states, and they and the film's own traps can lie on the miscoordinated atoms that a fast quench leaves. U is the level at which a charge gains an electron less that at which it loses one. It is given only at sites where every carrier is on or beside the defect, and the spin on the Li changes in both steps with no bond between anions made or broken, so its mean needn't be the difference of the mean levels. A carrier counts as spread if under about half of it lies in a sphere of 15 atoms' volume. So small a cell can't hold a shallow, hydrogen-like state. A state with no unpaired electron is spin-restricted. Each method has its own state of each charge, which is the lowest that it found, except that one with a spread carrier has to be 0.7 eV lower to count, and one with a carrier trapped elsewhere 0.5 eV. Charges that weren't tried can be lower, as the film itself can trap further carriers. A bond is any contact within 0.45 Å of the covalent radii's sum that no third atom bridges at over 80°. Formation energies have the Fermi level at the method's own valence edge, and exchange atoms with bcc Li. They leave out what the glass itself gained, where undoing the defect shows a gain. If the Li held all the change, its formal valence would be the charge. An atom's spin or share is that in its Voronoi cell.", "charges_tried": ["+1", "0"], "site": "6 of 6", "place_angstrom": [6.02, 2.89, 6.06], "the_host_cells_atoms_by_number_of_bonds_in_r2scan": {"Ga": {"4": 10, "5": 4, "6": 1}, "In": {"5": 8, "6": 7}, "O": {"3": 29, "4": 31}, "Zn": {"3": 1, "4": 10, "5": 4}}, "structure_before_relaxing_made_from_the_r2scan_host": {"lattice_angstrom": [[10.852, 0.009, 0.116], [0.005, 11.096, 0.023], [0.115, 0.02, 10.898]], "positions_angstrom": {"Ga1": [1.98, 8.16, 0.97], "Ga2": [5.51, 4.21, 3.62], "Ga3": [10.78, 1.68, 2.45], "Ga4": [3.16, 4.22, 8.77], "Ga5": [2.85, 0.72, 4.8], "Ga6": [7.01, 8.14, 6.9], "Ga7": [9.15, 3.21, 10.74], "Ga8": [-0.01, 5.17, 2.72], "Ga9": [3.76, 7.09, 9.47], "Ga10": [5.55, 5.18, 7.57], "Ga11": [4.86, 7.73, 2.02], "Ga12": [4.9, 6.99, 5.09], "Ga13": [1.64, 10.48, 9.37], "Ga14": [3.97, 1.52, 7.95], "Ga15": [0.06, 2.41, 5.04], "In16": [0.74, 5.44, 10.12], "In17": [9.33, 0.13, 10.84], "In18": [3.83, 9.48, 6.91], "In19": [6.89, 8.58, 10.39], "In20": [1.81, 6.89, 6.87], "In21": [9.7, 8.4, 8.48], "In22": [9.42, 7.43, 0.89], "In23": [0.25, 2.29, 8.01], "In24": [10.63, 9.72, 3.07], "In25": [7.03, 9.74, 2.78], "In26": [8.84, 0.07, 5.67], "In27": [7.78, 1.88, 2.81], "In28": [2.65, 11.22, 1.82], "In29": [6.36, 1.34, 10.68], "In30": [6.59, 5.05, 0.94], "O31": [7.24, 0.03, 4.24], "O32": [2.4, 2.44, 8.46], "O33": [6.36, 2.83, 1.26], "O34": [9.89, 6.07, 4.13], "O35": [5.69, 9.21, 1.35], "O36": [6.45, 10.56, 9.72], "O37": [4.61, 5.48, 9.2], "O38": [4.25, 0.77, 0.54], "O39": [7.52, 0.29, 1.38], "O40": [4.84, 8.38, 10.06], "O41": [3.23, 7.75, 5.34], "O42": [2.32, 6.85, 10.66], "O43": [8.4, 1.73, 9.76], "O44": [2.53, 4.11, 10.57], "O45": [-0.14, 0.96, 6.41], "O46": [4.26, 1.05, 6.19], "O47": [8.71, 8.5, 2.8], "O48": [10.74, 3.49, 9.83], "O49": [7.59, 7.55, 8.59], "O50": [2.96, 8.03, 8.11], "O51": [9.97, 6.67, 9.68], "O52": [7.92, 4.44, 10.33], "O53": [2.38, 10.36, 5.8], "O54": [7.41, 1.24, 6.77], "O55": [4.79, 6.08, 1.21], "O56": [9.07, 9.21, 10.45], "O57": [1.63, 5.49, 5.31], "O58": [1.62, 2.02, 1.53], "O59": [10.26, 9.62, 5.09], "O60": [10.41, 0.04, 1.59], "O61": [4.02, 0.57, 3.37], "O62": [1.85, 5.41, 2.53], "O63": [0.33, 8.14, 1.71], "O64": [2.05, 2.44, 4.96], "O65": [2.31, 9.88, 11.06], "O66": [9.35, 2.55, 1.52], "O67": [4.03, 3.65, 2.54], "O68": [5.84, 9.59, 6.77], "O69": [3.09, 8.12, 2.42], "O70": [3.36, 10.88, 8.65], "O71": [6.24, 2.58, 4.07], "O72": [5.53, 6.85, 6.8], "O73": [7.85, 7.39, 5.49], "O74": [10.42, 3.55, 6.54], "O75": [10.58, 7.14, 6.85], "O76": [5.79, 7.75, 3.66], "O77": [4.19, 3.95, 7.16], "O78": [1.3, 11.23, 3.43], "O79": [8.48, 9.68, 7.24], "O80": [10.24, 5.44, 1.14], "O81": [9.61, 1.44, 4.08], "O82": [7.25, 4.56, 7.67], "O83": [7.41, 6.98, 0.69], "O84": [0.5, 0.83, 9.68], "O85": [4.46, 5.23, 4.71], "O86": [0.61, 9.52, 8.22], "O87": [7.01, 5.08, 3.0], "O88": [1.76, 5.32, 8.25], "O89": [5.48, 2.07, 8.86], "O90": [0.21, 3.41, 3.37], "Zn91": [6.93, 10.81, 7.91], "Zn92": [4.45, 10.25, 10.31], "Zn93": [3.23, 5.01, 1.14], "Zn94": [7.74, 6.73, 3.68], "Zn95": [10.51, 5.32, 5.87], "Zn96": [1.59, 2.38, 10.54], "Zn97": [7.19, 2.69, 8.01], "Zn98": [9.67, 7.8, 5.23], "Zn99": [2.2, 3.36, 3.05], "Zn100": [2.99, 4.13, 5.66], "Zn101": [5.96, 1.13, 5.34], "Zn102": [0.63, 10.22, 6.4], "Zn103": [4.82, 1.91, 2.2], "Zn104": [8.26, 5.74, 8.96], "Zn105": [2.43, 6.71, 3.83], "Li106": [6.02, 2.89, 6.06]}}, "gap_in_hse06_ev": 2.77, "gap_in_r2scan_ev": 1.54, "levels": [{"charges": "+1/0", "above_valence_edge_in_hse06_ev": null, "below_conduction_edge_in_hse06_ev": null, "notes_on_hse06": ["Here there is no value, as a carrier is spread over the cell at charge 0."]}], "states_in_hse06": [{"charge": "+1", "unpaired_electrons": 0, "lowest_of_the_charges_tried_at_fermi_levels": "throughout the gap", "formation_energy_in_r2scan_ev": -3.94, "correction_included_in_hse06_ev": 0.19, "bonds_of_the_added_Li": "O at 2.02, O at 2.14, O at 2.23, O at 2.34 Å", "unpaired_electrons_tried_in_either_method": [0], "starts": {"HSE06": 1, "r²SCAN": 7}, "largest_force_ev_per_angstrom": 0.02, "relaxed_positions_of_atoms_that_moved_over_0.15_angstrom": {"O71": [6.62, 2.8, 4.37], "O74": [10.2, 3.52, 6.47], "O82": [7.24, 4.45, 7.55], "O85": [4.62, 5.15, 4.88], "Zn97": [7.16, 2.66, 8.32], "Zn103": [4.69, 1.97, 2.1], "Li106": [7.92, 3.38, 5.97]}}, {"charge": "0", "unpaired_electrons": 1, "carriers": "some spread over the cell", "bonds_of_the_added_Li": "O at 2.01, O at 2.15, O at 2.28, O at 2.28 Å", "atoms_with_most_spin": [{"atom": "In23", "spin": 0.04, "from_the_added_atom_angstrom": 3.9, "bonds": "O at 2.09, O at 2.10, O at 2.21, O at 2.25, O at 2.25 Å"}], "unpaired_electrons_tried_in_either_method": [1], "starts": {"HSE06": 2, "r²SCAN": 22}, "largest_force_ev_per_angstrom": 0.012, "relaxed_positions_of_atoms_that_moved_over_0.15_angstrom": {"O71": [6.62, 2.82, 4.39], "O74": [10.17, 3.53, 6.45], "O82": [7.25, 4.45, 7.54], "O85": [4.58, 5.18, 4.83], "Zn97": [7.17, 2.66, 8.32], "Zn103": [4.7, 1.96, 2.1], "Li106": [7.95, 3.42, 5.97]}}]}